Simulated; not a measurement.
{"formula": "Zr5TiZn4", "space_group": "P4/mmm", "property": "plasma frequency and Fermi velocity", "method": {"name": "r²SCAN", "program": "The DFT code and BoltzTraP2 26.3.1", "known_error": "In our tests on 28 metals, its plasma frequencies missed the measured ones by 13% in the median and were mostly too high, most of all in the magnets Fe and FeSn, at 1.7 and 2.6 times the measured."}, "notes": ["BoltzTraP2 interpolated the bands from 945 irreducible k-points. The sums over the Fermi surface are at 300 K, without spin–orbit coupling. The plasma frequency is Drude's, unscreened. All electrons are taken to have one mean free path λ, which isn't calculated. Correlations that make electrons heavier are left out.", "These are the figures of the magnetic order that is given, and can change much with that order."], "caution": "The crystal's structure or ground state is in some doubt; see the notes after the results.", "values": {"plasma_frequency_eV": 2.24, "rms_fermi_velocity_1e5_m_per_s": 2.48, "resistivity_times_mean_free_path_1e-16_ohm_m2": 26.3, "lowest_plasma_frequency_eV": 1.83, "highest_plasma_frequency_eV": 2.42, "resistivity_times_mean_free_path_along_best_axis_1e-16_ohm_m2": 22.7, "resistivity_times_mean_free_path_along_worst_axis_1e-16_ohm_m2": 38.1}, "structure": {"cell": {"a": 3.341, "c": 16.922}, "sites": [["Zr", "1a", 0, 0, 0], ["Zr", "2g", 0, 0, 0.1957], ["Zr", "2g", 0, 0, 0.3936], ["Ti", "1d", 0.5, 0.5, 0.5], ["Zn", "2h", 0.5, 0.5, 0.0976], ["Zn", "2h", 0.5, 0.5, 0.2948]], "relaxed_in": "r²SCAN", "starting_structure": "a calculated one from the Alexandria database"}, "ground_state": {"method": "r²SCAN", "program": "dft", "energy_above_hull_meV_per_atom": 12, "magnetic_order": "antiferromagnetic"}, "notes_on_the_results": {"notes": ["The plasma frequency is 2.42 eV in the ab plane and 1.83 along c, with a root mean square of 2.24. On their own k-mesh, these sums have 0.59 states per eV and atom at the Fermi level.", "The resistivity times λ is 22.7 × 10⁻¹⁶ Ω m² in the ab plane and 38.1 along c, with a harmonic mean of 26.3.", "The remaining notes are on the crystal's structure and ground state.", "Only some starts reach its moments, and DFT often gives such a metal moments that the real one lacks, so this one's may not be real."]}, "run_times": {"this_property": ["r²SCAN single point with band energies, 10 runs (20 atoms, 256 k-points, spin-polarised): from 36 s (bands at 30 k-points) to 2.3 min (bands at 320 k-points) on 16 vCPUs (AMD EPYC), summing to 16 min.", "BoltzTraP2, band interpolation and Boltzmann transport, 5 runs (20 atoms, 34 bands): from 3 s (72 irreducible k-points) to 18 s (945 irreducible k-points) on 4 vCPUs (AMD EPYC), summing to 38 s.", "Together these used 4.3 vCPU-hours."]}}